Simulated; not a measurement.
{"formula": "Ba5Zn4In", "space_group": "P4/mmm", "property": "Bader charges", "method": {"name": "r²SCAN, with Bader's analysis of the density", "program": "our DFT code", "known_error": "In our tests on over 100 crystals, our DFT code's and VASP's mean charges of an element differed by 0.01 e in the median, and by about 0.3 e at most, in perchlorates, where our DFT code's match a calculation with all the electrons."}, "notes": ["A Bader charge is not an oxidation state: in a salt it's usually smaller, and in an alloy it also counts how the atoms share the space.", "Our own script averages the atoms' charges, and gives any maximum of the density on a bond between two like atoms of a non-metal or metalloid to those atoms.", "Electrons between the atoms, as in an electride, count as an atom's unless the density has a maximum there."], "values": {"mean_charges_e": {"Ba": 1.06, "Zn": -1.04, "In": -1.14}, "mean_basin_volumes_Å3": {"Ba": 31.3, "Zn": 36.8, "In": 44.6}}, "structure": {"cell": {"a": 4.107, "c": 20.655}, "sites": [["Ba", "1a", 0, 0, 0], ["Ba", "2g", 0, 0, 0.1968], ["Ba", "2g", 0, 0, 0.3927], ["Zn", "2h", 0.5, 0.5, 0.0969], ["Zn", "2h", 0.5, 0.5, 0.2944], ["In", "1d", 0.5, 0.5, 0.5]], "relaxed_in": "r²SCAN", "starting_structure": "a calculated one from the Alexandria database"}, "ground_state": {"method": "r²SCAN", "program": "our DFT code", "energy_above_hull_meV_per_atom": 50, "magnetic_order": "none"}, "run_times": {"this_property": ["Our DFT code, r²SCAN single point with Bader charges (10 atoms, 288 k-points): 34 s on 4 vCPUs (AMD EPYC)."]}}